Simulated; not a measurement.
{"formula": "Ba3AgGa", "space_group": "C2/m", "property": "electric field gradients and quadrupole couplings", "method": {"name": "r²SCAN", "program": "dft", "known_error": "In our tests on 74 crystals, none a known magnet or with a U, 83 quadrupole couplings lay typically 10% from the measured ones, but small ones can be far off, and in four salts with nearly degenerate d orbitals Fe's Mössbauer splittings were mostly 1.6 to 3 times too large."}, "notes": ["The gradients are for atoms at rest. Vzz is the tensor's principal value of largest size. A coupling is the size of eQVzz/h, for the isotope's tabulated quadrupole moment Q (Stone, IAEA, INDC(NDS)-0833, 2021). A site's number counts its element's sites in the structure's order.", "The remaining notes are on the crystal's structure and ground state.", "r²SCAN can give a metal moments that are too large, or that the real one lacks, and can choose the wrong order."], "caution": "Some of these results are doubtful; see the notes after them.", "structure": {"cell": {"a": 19.76, "b": 4.449, "c": 10.087, "beta": 99.94}, "sites": [["Ba", "4i", 0.0642, 0, 0.3435], ["Ba", "4i", 0.2189, 0, 0.6964], ["Ba", "4i", 0.4002, 0, 0.0413], ["Ag", "4i", 0.4345, 0, 0.4001], ["Ga", "4i", 0.2279, 0, 0.0457]], "relaxed_in": "r²SCAN", "starting_structure": "a calculated one from the Alexandria database"}, "values": {"sites": {"Ba1": {"Vzz_1e21_V_per_m2": 4.59, "asymmetry": 0.56, "isotope": "137Ba", "quadrupole_coupling_size_MHz": 26.2, "highest_NQR_line_MHz": 13.8}, "Ba2": {"Vzz_1e21_V_per_m2": -4.57, "asymmetry": 0.94, "isotope": "137Ba", "quadrupole_coupling_size_MHz": 26.1, "highest_NQR_line_MHz": 14.8}, "Ba3": {"Vzz_1e21_V_per_m2": -5.87, "asymmetry": 0.55, "isotope": "137Ba", "quadrupole_coupling_size_MHz": 33.5, "highest_NQR_line_MHz": 17.6}, "Ag": {"Vzz_1e21_V_per_m2": -4.86, "asymmetry": 0.36}, "Ga": {"Vzz_1e21_V_per_m2": 3.87, "asymmetry": 0.75, "isotope": "69Ga", "quadrupole_coupling_size_MHz": 16.0, "highest_NQR_line_MHz": 8.73}}}, "ground_state": {"method": "r²SCAN", "program": "dft", "energy_above_hull_meV_per_atom": 46, "magnetic_order": "ferrimagnetic", "kind_of_order_is_decided_in_this_method": false}, "notes_on_the_results": {"notes": ["At Ba1, Ba2, Ba3 and Ag, a coarser mesh of k-points may change the gradient by up to a quarter, or by 0.04 × 10²¹ V/m² where it is small.", "The gradients are those of the magnetic state, whose order, uneven filling of the orbitals or slight distortion can give a site a gradient or an asymmetry that the structure's symmetry forbids. Where it makes a site's atoms differ, the largest is given. Vzz runs from +2.99 to +3.87 at Ga, from +3.99 to +4.59 at Ba1, from −4.57 to −4.32 at Ba2 and from −4.86 to −4.59 at Ag. An NQR line leaves out the hyperfine field of that order, which would split it.", "Where the asymmetry is near 1, Vzz's sign and axis say little.", "The remaining notes are on the crystal's structure and ground state.", "The magnetic order is undecided, since the lowest states are too close to rank with confidence."]}, "run_times": {"this_property": ["r²SCAN single point with electric field gradients, with its SCF unconverged, 3 runs (10 atoms, spin-polarised): from 18 min to 27 min (both of those: 540 k-points) on 16 vCPUs (Intel Xeon), summing to 69 min.", "r²SCAN single point with electric field gradients, 2 runs (10 atoms, spin-polarised): 10 min (540 k-points) and 15 min (972 k-points) on 32 vCPUs.", "r²SCAN single point (10 atoms, 240 k-points, spin-polarised): 15 min on 16 vCPUs (Intel Xeon).", "Together these used 36 vCPU-hours."]}}